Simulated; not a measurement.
{"formula": "NiPt2Au", "space_group": "P4/mmm", "property": "optical response and colour of a metal", "method": {"name": "r²SCAN", "program": "dft", "known_error": "In our tests on 21 metals, its reflectance near 633 nm missed the measured one by 4 percentage points in the median, but by 19 to 28 in copper, TiN and AuAl₂, and in an earlier test by 38 in VN."}, "notes": ["The spectrum is that of independent particles, without local fields or spin–orbit coupling. The free electrons' damping isn't calculated, but taken as 0.1 eV. The transitions between bands are smeared by 0.1 eV, and their lifetimes, which would smooth peaks and dips, are left out.", "A reflectance is a flat surface's at normal incidence, and the colour is that of its mirror reflection in daylight. They and ε are means over polarisations. The film is free-standing and has that mean ε, and the sunlight is AM1.5G. The sphere is far smaller than the wavelength, and a value for a range is a mean over photon energy.", "r²SCAN puts the filled d bands of Au too high, so any transitions from them begin too low, in a true metal by some tenths of an eV. These are the figures of the magnetic order that is given, and can change much with that order. The plasma energy and colour can be far off if the moments are false.", "The lowest plasmon is taken as the first energy at which ε₁ rises through zero with an ε₂ under 2, or under 5 if that zero is sharp. The strongest peak of energy loss can lie far higher. Over 8 eV ε₁ often grazes zero, so the plasmon can be many eV wide, and another zero could have counted. Its energy hasn't been tested against measurement.", "The remaining notes are on the crystal's structure and ground state.", "r²SCAN can give a metal moments that are too large, or that the real one lacks, and can choose the wrong order."], "structure": {"cell": {"a": 2.786, "c": 7.608}, "sites": [["Ni", "1a", 0, 0, 0], ["Pt", "2h", 0.5, 0.5, 0.2196], ["Au", "1b", 0, 0, 0.5]], "relaxed_in": "r²SCAN", "starting_structure": "a calculated one from the Alexandria database"}, "values": {"unscreened_plasma_energy_of_free_electrons_eV": 6.7, "least_unscreened_plasma_energy_over_polarisations_eV": 6.18, "polarisation_of_plasmon_and_onset": "across c", "lowest_plasmon_eV": 23.72, "interband_onset_eV": null, "reflectance_percent": {"450 nm": 61, "550 nm": 68, "633 nm": 69, "650 nm": 70}, "permittivity_at_633_nm": {"ε1": -14, "ε2": 22}, "interband_ε2": {"0.5 eV": 75, "0.75 eV": 65, "1 eV": 45, "1.25 eV": 34, "1.5 eV": 29, "2 eV": 21, "3 eV": 11, "5 eV": 4.8}, "plasmonic_quality_−ε1/ε2_at_633_nm": 0.64, "colour_CIELAB": {"L*": 86, "a*": -1, "b*": 5, "C*": 6}, "sunlight_absorbed_by_an_opaque_piece_percent": 28, "daylight_through_a_10_nm_film_percent": 22, "width_of_hyperbolic_range_eV": 0.0, "absorption_of_a_small_sphere_in_water_um2_per_um3": {"400 to 700 nm": 16, "700 to 1350 nm": 3.2}, "mean_interband_ε2_from_800_to_2500_nm": 48}, "ground_state": {"method": "r²SCAN", "program": "dft", "energy_above_hull_meV_per_atom": 39, "magnetic_order": "ferromagnetic"}, "notes_on_the_results": {"notes": ["The free electrons' plasma energy is 6.70 eV (6.9 across c and 6.2 along c). The plasmon is given for light polarised across c, where the crystal conducts best. That polarisation's ε₁ first rises through zero at 5.53 eV, but with an ε₂ of 4.6 that is too damped to count as a plasmon. With such a loss a zero counts only if its width is under a fifth of its energy, and this one's width is 3.45 eV. The lowest zero that is sharp, or has little loss, is the plasmon at 23.72 eV.", "For light polarised across c, the ε₂ of the transitions between bands is already over 1 at 0.3 eV, the lowest energy that is looked at, so no onset is given. A clear window, in which it stays under 1 just above the plasmon, is looked for only where the plasmon lies under 5 eV.", "At 633 nm, depending on the polarisation, it reflects 70% across c and 67% along c, a contrast of 4 points by the unrounded values.", "The absorption of a small sphere of it in water has no strong, clear peak between 0.5 and 5 eV, but rises to 95 μm² per μm³ by 5 eV. The sphere's plasmon needs ε₁ near −3.5 and a small ε₂.", "From 6.23 eV to 6.47 eV, ε₁ is negative for one polarisation and positive for another, and that is the widest of several such stretches. But to count as hyperbolic it has to be larger in size than ε₂ in both, and no such range is 0.05 eV wide. Within that stretch it comes nearest at 6.32 eV, where ε is −0.16 + 5.2i across c and 0.57 + 4.5i along c."]}, "run_times": {"this_property": ["r²SCAN single point with independent-particle optics (4 atoms, 3,468 k-points, 1,734-point k-mesh for the optics, 73 bands, k·p interpolation between the k-points, spin-polarised): 2.5 min on 4 vCPUs (Intel Xeon)."]}}